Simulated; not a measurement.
{"fragment": "HCl", "formula": "HCl", "face": "Mo₅Si₃(110)", "about": "Part of a network of reactions for the thermal atomic layer deposition of Mo5Si3 on itself. The slab was cut from the crystal at rev-vdW-DF2's lattice (a = 9.661, c = 4.905 Å), and is 6.8 Å thick, with its lowest 39% of atoms held and Si outermost. In rev-vdW-DF2 it had the lowest surface energy of 18 endings of 3 low-index faces that aren't polar, each in its smallest cell, at chemical potentials midway between those of the film's equilibria with its two neighbouring solids. In rev-vdW-DF2's tests of this slab with Cl, CO and an adatom, a finer k-mesh than the energies' moved an energy of adsorption by up to 0.01 eV (0.7%), a wider cell (where the site was the same) by 0.010 eV (0.5%), and more held layers by 0.11 eV (5.8%), where the percentages are of those energies' mean size.", "method": "Plane-wave PAW DFT. rev-vdW-DF2 made the structures and vibrations, from starts that learned potentials proposed, and r²SCAN+rVV10, optB88-vdW and RPBE are single points on those structures. optB88-vdW is close kin to rev-vdW-DF2, so their agreement shows little, and RPBE has no dispersion, so it binds large fragments too weakly. A star marks what is adsorbed. Each fragment is alone in its cell on a clean face, where a film that grows is crowded and rough. Energies are electronic, with no zero-point energy unless they say so. The slab is Mo30Si24, with its lowest 21 atoms held, in a cell of 1.01 nm² by 22.5 Å, with a dipole correction. Its k-mesh is 2×2 shifted for structures and 3×3 for energies, which are extrapolated from a Gaussian smearing of 0.2 eV. Each energy had a search for lower electronic states. rev-vdW-DF2's also tested for a magnet, and the other methods have spin only where it found one. Free molecules and solids were relaxed in rev-vdW-DF2 too, in cells and meshes of their own, and each method has one cutoff for them and the slab. Atoms count as bonded within 1.22 times the sum of their covalent radii plus 0.1 Å, and hollows of different stacking aren't told apart. Wavenumbers are with the slab held still, so by the reduced mass the stretch of a bond to one of its atoms is too low, by up to about half where that atom is much the lighter.", "search": "The learned potential PET-MAD relaxed 32 starts, which were made by docking it at random sites. It then tried 16 changes to the lowest. Another learned potential relaxed 48 more starts. DFT relaxed 5 of the proposed structures.", "known_errors": ["Against 9 binding energies of H, O and small molecules on Ru, Rh and Ir, derived from measurements, the mean absolute error was 0.33 eV (29% of the mean size) in rev-vdW-DF2, 0.49 (43%) in r²SCAN+rVV10, 0.33 (29%) in optB88-vdW and 0.29 (25%) in RPBE. In rev-vdW-DF2, all of them were too strong. RPBE's error is mostly that of NH₃ and two alkanes, which it binds too weakly or not at all. In rev-vdW-DF2, 7 differences between them of over 0.2 eV (0.61 on average) were 25% off, and 100% had the right sign. So rev-vdW-DF2 missed our pass mark (0.2 eV and 25%, with differences under 50% off and 85% right in sign). Trends between faces are barely tested. No measured case had a halogen, a precursor or a large ligand, or was on Mo or a compound.", "A random 75 early fragments were searched again, about three times as hard and from another seed. In rev-vdW-DF2 that found a state over 0.1 eV lower (3% of a mean formation energy) in 6 of them, by at most 0.8 eV. The larger ones among them had had about 50 to 65 starts on PET-MAD, where later ones have 112."], "first_starts_that_became_something_else_on_PET-MAD": {"Cl* + H*": 6}, "adsorption_energy_eV": {"reaction": "HCl(g) → HCl*", "rev-vdW-DF2": -0.24, "r²SCAN+rVV10": -0.24, "optB88-vdW": -0.28, "RPBE": 0.02, "range": "0.30 eV, 154% of their mean size (0.04 eV without RPBE)", "signs": "too near zero to tell"}, "desorption": {"about": "Whole, by detailed balance with an ideal gas, assuming that every collision sticks with no barrier, on 15 sites a nm². It may react sooner. The adsorbate's atoms vibrate harmonically on a rigid slab, with imaginary modes and those under 50 cm⁻¹ raised to that, which understates the entropy of what is loosely bound.", "°C": [200, 300, 400], "rev-vdW-DF2_zero_point_change_on_adsorbing_eV": 0.01, "free_energy_of_adsorption_at_10_Pa_eV": {"rev-vdW-DF2": [0.71, 0.9, 1.09], "r²SCAN+rVV10": [0.71, 0.9, 1.09], "optB88-vdW": [0.67, 0.86, 1.05]}, "log10_rate_constant_per_s": {"rev-vdW-DF2": [11.7, 12.0, 12.2], "r²SCAN+rVV10": [11.7, 12.0, 12.2], "optB88-vdW": [11.3, 11.7, 11.9], "range": [0.4, 0.3, 0.3]}, "unbound_at_this_structure_or_too_weakly_bound_for_a_rate_in": ["RPBE"]}, "in_rev-vdW-DF2": {"bonded": "no bond to the slab", "bonds_to_the_slab_Å": "none, and the nearest contact is 2.85 Å", "own_bonds_Å": {"Cl1–H2": 1.32}, "bader_charge_e": -0.11, "bader_charges_e": {"Cl1": -0.33, "H2": 0.23}, "work_function_eV": {"clean": 4.92, "with_it": 5.31}, "largest_move_of_a_slab_atom_Å": 0.02, "wavenumbers_cm-1": "10 22 58 225 315 2404", "poses_and_their_eV_above_it_on_the_structures_mesh": [["no bond to the slab", 0.0], ["Cl to 1 Mo", 0.08], ["Cl to 2 Mo", 0.16]], "structure_Å": "Cl1 0.00 0.00 2.75; H2 0.13 -0.13 1.44"}, "run_times": ["a search for a fragment's poses with the learned potential PET-MAD (56 atoms): 67 s on 16 vCPUs (AMD EPYC).", "relaxations with a learned potential, and not DFT (56 atoms): 7 s on one shared H100.", "rev-vdW-DF2 relaxation of a slab, 6 runs (54 to 56 atoms): 20 to 150 s each on 16 vCPUs (AMD EPYC, Intel Xeon).", "rev-vdW-DF2 single point on a slab, with a search for lower electronic states, 3 runs (54 to 56 atoms): 14 to 190 s each on 16 vCPUs (AMD EPYC, Intel Xeon).", "r²SCAN+rVV10 single point on a slab, with a search for lower electronic states, 2 runs (54 to 56 atoms): 105 to 123 s each on 16 vCPUs (Intel Xeon).", "optB88-vdW single point on a slab, with a search for lower electronic states, 2 runs (54 to 56 atoms): 19 to 50 s each on 16 vCPUs (AMD EPYC, Intel Xeon).", "RPBE single point on a slab, with a search for lower electronic states, 2 runs (54 to 56 atoms): 16 to 20 s each on 16 vCPUs (AMD EPYC).", "rev-vdW-DF2 force constants of an adsorbate by finite differences in the DFT code (56 atoms): 211 s on 16 vCPUs (Intel Xeon)."]}